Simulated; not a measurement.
{"formula": "Cs9Fe2O8", "space_group": "C2/c", "property": "orbital make-up of the electronic states", "method": {"name": "r²SCAN+U (U = 2.5 eV on Fe), with Löwdin's projections of the states", "program": "our DFT code", "known_error": "In our tests on eleven compounds of Cr to Ni, VASP's U, which acts on other orbitals than our DFT code's, gave the d states 1 to 9 points more of the valence edge, in one made the lowest empty state another band's, and moved the d states' centre up by up to 0.4 eV and the anion's p down by up to 0.6 in the five where those were compared, while another choice of orbitals often changes a share by 10 to 60% of itself."}, "notes": ["Our DFT code projects the states on free atoms' orbitals, made orthogonal by Löwdin's method, and our own script averages over energy, so counts and shares are approximate.", "A shell's centre is the mean energy of the middle 80% of its filled states, over all its element's atoms, and its marks are the means around their 10% and 90% points. Its count includes its share of the bonds, so a formally empty shell has one too.", "What a shell has below the lowest energy that is counted, as in the 2s bands of N, O and F, is left out, so its count can be short.", "Energies are from the Fermi level, and states are counted down to −12 eV, or −17 for Cs 5p. A shell may have gaps between its marks, so its centre is a mean and needn't be a level. Weight in a distant band can pull a mark far out, and the centre too.", "The U lowers the filled states of the shell that it acts on and raises the empty ones, so these figures depend on its size.", "Densities of states are of both spins, and are converged to about 5%, except beside narrow peaks and in dips. Those at the Fermi level are averaged over about 0.1 eV, so beside a steep edge they take in its tail.", "The empty d shell of Cs isn't projected on, though those of Ca, Sr and Ba are. So the other atoms' figures take in part of that weight, and can read up to about a fifth higher than they would beside one of those three.", "The rest of the states lies in shells that aren't named, such as most elements' outer s, or in no orbital, as between the atoms. Most metals' empty p shells aren't projected on, so their neighbours' counts and shares take in part of that weight.", "These states are calculated without spin–orbit coupling, which would split Cs 5p.", "The remaining notes are on the crystal's structure and ground state.", "r²SCAN+U can choose the wrong magnetic order, or give one to a crystal that really has none."], "caution": "The crystal's structure or ground state is in some doubt; see the notes after the results.", "values": {"filled_shells": {"Cs 5p": {"electrons_per_atom": 5.9, "centre_eV": -9.0, "lower_mark_eV": -9.8, "upper_mark_eV": -8.3}, "Fe 3d": {"electrons_per_atom": 5.8, "centre_eV": -4.96, "lower_mark_eV": -5.9, "upper_mark_eV": -1.3}, "O 2p": {"electrons_per_atom": 5.3, "centre_eV": -1.96, "lower_mark_eV": -3.8, "upper_mark_eV": -0.8}}, "states_at_the_fermi_level_per_eV_per_atom": 0.55, "mean_states_per_eV_per_atom_in_ranges_from_the_fermi_level": {"−1.5 to 0 eV": 0.63, "−0.3 to 0 eV": 0.18, "0 to 0.3 eV": 0.17, "0 to 1.5 eV": 0.034}, "shares_at_the_fermi_level_percent": {"O 2p": 73, "Fe 3d": 20, "the rest": 7}, "states_at_the_fermi_level_per_eV_per_atom_of_its_element": {"Fe 3d": 1.05, "O 2p": 0.95}}, "structure": {"cell": {"a": 23.58, "b": 6.965, "c": 11.812, "beta": 91.46}, "sites": [["Cs", "4e", 0, 0.1828, 0.25], ["Cs", "8f", 0.0578, 0.3643, 0.8882], ["Cs", "8f", 0.0996, 0.1472, 0.5524], ["Cs", "8f", 0.1991, 0.0234, 0.7979], ["Cs", "8f", 0.2122, 0.5009, 0.444], ["Fe", "8f", 0.1309, 0.3905, 0.1792], ["O", "8f", 0.0591, 0.4732, 0.1293], ["O", "8f", 0.1178, 0.2831, 0.3221], ["O", "8f", 0.1679, 0.2091, 0.0912], ["O", "8f", 0.176, 0.389, 0.6821]], "relaxed_in": "r²SCAN+U (U = 2.5 eV on Fe)", "starting_structure": "a calculated one from the Open Quantum Materials Database"}, "ground_state": {"method": "r²SCAN+U", "program": "our DFT code", "energy_above_hull_meV_per_atom": 8, "magnetic_order": "ferromagnetic", "kind_of_order_is_decided_in_this_method": false}, "notes_on_the_results": {"notes": ["Within 1.5 eV of the Fermi level the density of states, per eV and atom and averaged over about 0.1 eV, is highest (1.52) at −1.20 eV. It stays above half of that from −1.63 to −0.98 eV, which reaches beyond those 1.5 eV. Unaveraged, it is under 0.002, as in a gap or a very light band, from about +0.07 to +1.67 eV.", "The remaining notes are on the crystal's structure and ground state.", "The magnetic order is undecided, since the lowest states are too close to rank with confidence.", "The electrons with a U may settle in several states, and this is the lowest that a search found in this cell.", "The ground state's Fermi level lies less than 0.1 eV below a gap of about 1.6 eV, with 2 holes between them for every 38 atoms.", "The crystal comes out as a metal with its U, which suits insulators: a U favours moments, and an order of charges or orbitals that would open a gap can be missed."]}, "run_times": {"this_property": ["Our DFT code, r²SCAN+U single point with density of states (38 atoms, 108 k-points, 600-point k-mesh for the density of states, spin-polarised): 17 min on 16 vCPUs (AMD EPYC)."]}}